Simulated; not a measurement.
{"formula": "Ag2GeTe3", "space_group": "Cmc2_1", "property": "Pockels effect", "method": {"name": "r²SCAN perturbation theory for χ⁽²⁾, the Raman tensors and the Born charges, and r²SCAN+rVV10 finite displacements for the vibrations at Γ, in a clamped cell at 0 K and at low optical frequency", "program": "The DFT code, with our own scripts for combining those by Veithen, Gonze and Ghosez's formula", "known_error": "The error of these figures isn't known, since our tests against measurement counted no such run."}, "notes": ["If spin–orbit coupling, which this response leaves out, makes the real gap narrower than r²SCAN's is without it, the electrons' response is probably larger, and if it closes or inverts the gap these values don't hold.", "The remaining notes are on the crystal's structure and ground state.", "The ground state's two gaps alone don't show whether spin–orbit coupling has inverted the bands.", "r²SCAN+rVV10 puts Cu's and Ag's filled d levels too high, so such a compound's gap is typically 0.6 to 1.1 eV too narrow, and can close.", "With spin–orbit coupling a gap in r²SCAN+rVV10 is usually too narrow, unless the bands are inverted, so it needn't be nearer the real one than the gap without."], "caution": "Some of these results are doubtful; see the notes after them.", "structure": {"cell": {"a": 13.237, "b": 7.665, "c": 7.277}, "sites": [["Ag", "8b", 0.1619, 0.1603, 0], ["Ge", "4a", 0, 0.3379, 0.4751], ["Te", "4a", 0, 0.3388, 0.8473], ["Te", "8b", 0.1621, 0.1807, 0.3775]], "relaxed_in": "r²SCAN+rVV10", "starting_structure": "a calculated one from the Alexandria database"}, "values": {"largest_r_pm_per_V": null, "largest_n3r_pm_per_V": null, "largest_n3r_over_the_permittivity_along_the_field_pm_per_V": null}, "ground_state": {"method": "r²SCAN+rVV10", "program": "dft", "energy_above_hull_meV_per_atom": 19, "magnetic_order": "none"}, "notes_on_the_results": {"notes": ["This run failed a check, so its figures are only in these notes, as calculated, and aren't given as values. In r²SCAN+rVV10 the least direct gap is only 0.35 eV, under our limit of 0.7 eV, below which a response of third order depends strongly on the gap, and may not be converged.", "The electrons' response keeps r²SCAN's own gap, which is about 0.4 eV on its k-mesh, though a mesh can miss the band edges. The cell is clamped, as above its acoustic resonances, so the part that a piezoelectric strain adds is left out.", "r in pm/V, with its electrons' and its ions' parts in brackets, and x, y and z along a, b and c: r₃₃ = −32.1 (−29.5, −2.53), r₁₃ = +7.94 (+8.61, −0.67), r₅₁ = +7.60 (+6.91, +0.69), r₂₃ = +7.13 (+6.64, +0.49), r₄₂ = +6.16 (+5.60, +0.56), and symmetry gives the rest.", "The largest coefficient for any polarisation of the light and direction of the field is 32.1 pm/V, for light polarised along c and a field along c. The clamped permittivity along that field is 18.2.", "Of that coefficient, taken as positive, the electrons give +29.5 pm/V and the ions +2.53. The ions' largest parts come from the vibrations at 130 cm⁻¹ (+1.84 pm/V, with its kinetic energy 85% on Te and 13% on Ag), 24 cm⁻¹ (+0.51 pm/V, with 48% on Te and 47% on Ag) and 182 cm⁻¹ (−0.42 pm/V, with 62% on Ge and 38% on Te).", "The electrons' refractive index n at low frequency is 3.516 for light polarised along a, 3.605 along b and 3.924 along c. A field E changes the refractive index n by −n³rE/2.", "The product n³r reaches 1937 pm/V, for about the same light and field as r.", "The ratio of n³r to the clamped permittivity along the field reaches 107 pm/V, for about the same light and field as r.", "The remaining notes are on the crystal's structure and ground state.", "Another structure of this formula, one from our own calculations in space group Cc, lies 6 meV per atom below the crystal."]}, "run_times": {"this_property": ["r²SCAN DFPT Raman tensors and χ⁽²⁾ with their ground state (12 atoms, 36 k-points, 490-point k-mesh for the density and further k-points of its own for the field's response): 80 min on 16 vCPUs (Intel Xeon).", "r²SCAN+rVV10 finite-difference Γ-point phonons with their ground state (12 atoms, 5×5×5 k-mesh): 5.6 min on 16 vCPUs (Intel Xeon).", "r²SCAN DFPT permittivity and Born charges with their ground state (12 atoms, 5×5×5 k-mesh, 539-point k-mesh for the density and further k-points of its own for the field's response): 2.7 min on 16 vCPUs (Intel Xeon).", "Together these used 24 vCPU-hours."]}}